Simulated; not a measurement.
{"property": "core-level binding energies and their shifts (XPS)", "surface": "bare amorphous InGaZnO₄", "species": "C2H4 (ethylene), adsorbed whole. 1 of its C is bonded to 1 Ga of the surface; 1 of its C is bonded to 1 O of the surface. Within the slab 1 Ga–O bond opened.", "structure_from": "r²SCAN+rVV10 in our DFT code relaxed it, after a search with a learned potential. It's the lowest structure found in which the adsorbate stays whole, and its reactions, which may lead lower, weren't searched for. In that functional it lies at -1.36 eV from the clean slab and the free adsorbate.", "slab": "The slab was cut from a glass that the learned potential PET-MAD-S 1.6 quenched from the melt, and that r²SCAN+rVV10 relaxed to zero stress. Its lower part is held, and carries three split water molecules. That potential placed the water, and annealed the slab, and r²SCAN+rVV10 then chose among several forms. Here its cell has 51 O, 12 Zn, 12 In, 12 Ga, 10 H and 2 C in all, on 1.16 nm², which makes 0.86 of the added species per nm². This is one patch of 1.2 nm² of one glass, whose sites differ from each other and from other patches'.", "definition": "A binding energy is the energy that takes one electron out of that atom's core shell, with the other electrons relaxed and the nuclei held, as in the main line of an X-ray photoelectron spectrum (XPS). It counts from the clean face's vacuum level, with the substrate's own lines held where they are on the clean face, as spectra are aligned in practice. A measured spectrum counts from the sample's Fermi level, and so lies several eV lower, so it's the distances between the lines here, the substrate's included, that compare with one. A shift is this line less the other, so that a positive one is a higher binding energy. Its initial-state part is the change in the depth of the shell's Kohn–Sham level without a hole, and its final-state part is the rest, which is negative where the hole is better screened. Satellites, multiplets and vibrations are left out.", "method": "Plane-wave PAW DFT in VASP 6.6.1, in r²SCAN, HSE06 and PBEsol, all on that one structure, with a cutoff of 450 eV, real-space projectors, Gaussian smearing of 0.05 eV, the Γ point, and the Coulomb kernel cut off across the vacuum. The PAW files are O, Zn, In_d, Ga_d, H and C. Each energy is the difference of two self-consistent total energies, with and without the hole (ΔSCF). The hole is spherical and has no spin, and the rest of the core is frozen. The runs have no spin. The electron leaves the slab. Our own classical correction turns the thin slab, with a hole in every cell, into a thick solid with one hole. It treats the hole as a charge in a layered dielectric (after Komsa and Pasquarello, Phys. Rev. Lett. 110, 095505, 2013), whose permittivity is the slab's own answer to a field in r²SCAN. With a hole the bands' fillings are held, with few or no empty bands, so VASP's warnings of too few bands and of their order are expected. The energy is minimised until a step gains under 3 meV, or for at most 16 steps (twice, if those still gain over 30), in PBEsol from the ground state's orbitals, and then in each other functional from the last one's. That aims at the state which grows out of the ground state, though where the hole pulls an empty level down, electrons can drift into it. Charges are Bader's, from critic2, and count the hole's own. They're only a rough guide to a shift, since a hole makes its atom's basin swell, and the border between two atoms of one element moves easily. So a species' gain of Bader electrons overstates what the hole draws from the slab, most of all where its atom is bonded to the surface. A bond here is a distance within about 0.4 Å of the sum of two covalent radii.", "scale": "The calculation gives only differences, so each functional is made to match one measured line of each element, which no shift depends on: C 1s at 290.84 eV in CH4 gas (as given by Wang and Chong, 2025); O 1s at 539.9 eV in H2O gas (as given by Ozaki et al., 2016); Ga 2p3/2 at 1116.4 eV from the Fermi level in gallium (as given by the X-Ray Data Booklet), with HSE06 made to match r²SCAN on GaMe3 gas instead; In 3d5/2 at 443.9 eV from the Fermi level in indium (as given by the X-Ray Data Booklet), with HSE06 made to match r²SCAN on InMe3 gas instead; Zn 2p3/2 at 1021.8 eV from the Fermi level in zinc (as given by the X-Ray Data Booklet), with HSE06 made to match r²SCAN on ZnMe2 gas instead. ", "known_errors": "Our lab check was on OH, water and small molecules on oxides, half of them on TiO₂. r²SCAN missed 14 measured shifts between two lines of one element in one sample by 0.30 eV on average, or 11% of their mean size (HSE06 by 0.31 eV and PBEsol by 0.29 eV), and by 1.1 at most, and had the right sign in 14 of the 14 of 0.2 eV or more. It missed 4 distances between lines of unlike elements by 0.34 eV on average, or 0.16% (HSE06 by 0.26 eV and PBEsol by 0.53 eV), and by 0.5 at most. That met our own marks. It had no case like this one, with such a species on this sort of substrate, so these values' errors may be larger. The scale of Ga, In and Zn is set in a metallic crystal, and carries over to other materials less well. On such scales r²SCAN's binding energies of gases were off from measurements by -0.1 to +0.1 eV for Sn, -1.2 to -0.3 eV for Ti, -1.1 to -0.3 eV for Cr, +0.3 to +0.4 eV for Fe and +0.2 to +0.9 eV for Co (at most 0.3%), and no other element was tested. A distance between such a line and another element's has that error too, and shifts between like compounds should be surer. On the molecules by which we chose the PAW files, r²SCAN's shifts differed on average from those of all-electron PySCF, whose whole core relaxes, by 0.05 eV for C (1%; 10 molecules; 0.03 eV in the final-state part alone), 0.03 eV for O (2%; 8 molecules; 0.05 eV in the final-state part alone), 0.04 eV for Ga (2%; 4 molecules; 0.29 eV in the final-state part alone), 0.04 eV for In (2%; 3 molecules; 0.08 eV in the final-state part alone) and 0.14 eV for Zn (6%; 3 molecules; 0.29 eV in the final-state part alone). In tests on a few insulators and semiconductors, a line moved by 0.03 eV on average and 0.16 at most with the holes twice as far apart, at the same coverage (21 holes, in PBEsol); by 0.03 eV on average and 0.10 at most with a thicker slab (9 holes, in PBEsol); by 0.01 eV on average and 0.08 at most with a finer k-mesh (15 holes, in PBEsol); by 0.03 eV on average and 0.13 at most with a cutoff of 600 eV and exact projectors (9 holes, in r²SCAN). Between our thin slabs of one compound, the distance of the substrate's own lines from each other varies by up to about 0.4 eV (0.7 in SrTiO₃). No shift of a surface species from a free molecule was checked against measurements, and such a one also has the error of the face's vacuum level. The lines are for this coverage, and include the field of the species in the other cells. In three PBEsol tests outside metals, a quarter of the coverage moved a line by 0.14 to 0.37 eV, or 14 to 27% of the species' change to the vacuum level. A line also depends on its structure: bonds 0.02 Å shorter moved one molecule's Hf 4f by 0.22 eV.", "substrate": {"about": "Its own lines are of a hole on one atom near the clean slab's middle, which is only 5 Å under its outermost atoms, moved by their initial-state shifts to the mean of that element's atoms there.", "binding_energy_eV": {"In 3d5/2": {"r²SCAN": 450.38, "HSE06": 450.5, "PBEsol": 450.19}, "Ga 2p3/2": {"r²SCAN": 1123.01, "HSE06": 1123.15, "PBEsol": 1122.76}, "Zn 2p3/2": {"r²SCAN": 1027.16, "HSE06": 1027.3, "PBEsol": 1027.0}, "O 1s": {"r²SCAN": 536.04, "HSE06": 536.05, "PBEsol": 536.09}}, "standard_deviation_of_those_atoms'_levels_in_r²SCAN_eV": {"In": 0.25, "Ga": 0.2, "Zn": 0.23, "O": 0.27}, "electronic_permittivity_in_the_slab's_middle_in_r²SCAN": 4.2, "change_of_the_vacuum_level_from_the_clean_face's_in_r²SCAN_eV": -0.21}, "lines": [{"line": "C 1s", "atom": "C1", "which_is": "C in C2H4, bonded to 2 H and C, and to Ga of the surface", "atoms_like_it_with_itself": 1, "bond_lengths_ang": {"H": [1.09, 1.09], "C": [1.53], "surface Ga": [1.95]}, "height_over_the_clean_face's_outermost_heavy_atom_ang": 0.1, "binding_energy_eV": {"r²SCAN": 289.5, "HSE06": 289.56, "PBEsol": 289.59}, "shifts": [{"from": "free C2H4's C bonded to 2 H and C", "eV": {"r²SCAN": -1.33, "HSE06": -1.3, "PBEsol": -1.34}, "initial-state_part_in_r²SCAN_eV": 0.54, "final-state_part_in_r²SCAN_eV": -1.87}], "in_r²SCAN": {"bader_charge_without_and_with_the_hole_e": [-0.31, -1.18], "species'_gain_of_bader_electrons_with_the_hole": 0.48, "correction_for_the_hole's_images_already_included_eV": 2.79}}, {"line": "C 1s", "atom": "C2", "which_is": "C in C2H4, bonded to 2 H and C, and to O of the surface", "atoms_like_it_with_itself": 1, "bond_lengths_ang": {"H": [1.1, 1.1], "C": [1.53], "surface O": [1.41]}, "height_over_the_clean_face's_outermost_heavy_atom_ang": 0.9, "binding_energy_eV": {"r²SCAN": 291.6, "HSE06": 291.64, "PBEsol": 291.57}, "shifts": [{"from": "free C2H4's C bonded to 2 H and C", "eV": {"r²SCAN": 0.76, "HSE06": 0.79, "PBEsol": 0.64}, "initial-state_part_in_r²SCAN_eV": 2.0, "final-state_part_in_r²SCAN_eV": -1.24}], "in_r²SCAN": {"bader_charge_without_and_with_the_hole_e": [0.62, -0.52], "species'_gain_of_bader_electrons_with_the_hole": 0.73, "correction_for_the_hole's_images_already_included_eV": 2.95}}, {"line": "O 1s", "atom": "O3", "which_is": "surface O bonded to Ga, and to C of the species", "atoms_like_it_with_itself": 1, "bond_lengths_ang": {"Ga": [1.79], "species C": [1.41]}, "height_over_the_clean_face's_outermost_heavy_atom_ang": 0.3, "binding_energy_eV": {"r²SCAN": 536.51, "HSE06": 536.51, "PBEsol": 536.63}, "shifts": [{"from": "the substrate's own line", "eV": {"r²SCAN": 0.47, "HSE06": 0.46, "PBEsol": 0.55}, "initial-state_part_in_r²SCAN_eV": -0.58, "final-state_part_in_r²SCAN_eV": 1.05}], "in_r²SCAN": {"bader_charge_without_and_with_the_hole_e": [-1.19, -0.68], "correction_for_the_hole's_images_already_included_eV": 2.83}}, {"line": "Ga 2p3/2", "atom": "Ga4", "which_is": "surface Ga bonded to 3 O, and to C of the species", "atoms_like_it_with_itself": 1, "bond_lengths_ang": {"O": [1.86, 1.87, 1.92], "species C": [1.95]}, "height_over_the_clean_face's_outermost_heavy_atom_ang": -1.8, "binding_energy_eV": {"r²SCAN": 1122.69, "HSE06": 1122.76, "PBEsol": 1122.53}, "shifts": [{"from": "the substrate's own line", "eV": {"r²SCAN": -0.32, "HSE06": -0.39, "PBEsol": -0.23}, "initial-state_part_in_r²SCAN_eV": -0.33, "final-state_part_in_r²SCAN_eV": 0.01}], "in_r²SCAN": {"bader_charge_without_and_with_the_hole_e": [1.62, 1.96], "correction_for_the_hole's_images_already_included_eV": 2.59}}], "agreement_of_the_functionals": {"shifts_whose_sign_they_agree_on": 4, "shifts_whose_sign_they_disagree_on": 0, "their_mean_span": "0.11 eV, or 15% of the shifts' mean size"}, "clean_face's_top_atoms'_binding_energies_in_r²SCAN_eV": ["Ga bonded to 4 O, 2.5 Å deep: 1122.68", "Ga bonded to 4 O, 1.2 Å deep: 1123.17", "O bonded to Ga and In, 0.0 Å deep: 535.19", "O bonded to 2 Ga and Zn, 3.1 Å deep: 536.43", "O bonded to Zn and 2 Ga, 0.9 Å deep: 537.14", "O bonded to Ga, Zn and In, 2.0 Å deep: 536.06", "O bonded to Ga, Zn and In, 2.1 Å deep: 536.50", "O bonded to 3 Ga, 2.8 Å deep: 535.98", "O bonded to 3 Ga, 1.5 Å deep: 537.15", "O bonded to 2 Ga, 0.4 Å deep: 535.70"], "structure": {"about": "In Å, with z along the outward normal. The atoms with lines are numbered, and the rest of the species and the slab's nearest atoms follow.", "cell_ang": [[10.829, 0.0, 0.0], [0.318, 10.751, 0.0], [0.0, 0.0, 24.0]], "atoms": ["C1 0.00 0.00 0.00", "C2 1.10 -0.72 0.79", "O3 1.46 -1.97 0.25", "Ga4 0.56 0.31 -1.85", "H -0.91 -0.61 0.00", "H -0.24 0.96 0.47", "H 1.97 -0.06 0.90", "H 0.74 -0.92 1.81", "Ga 2.42 -2.09 -1.26", "O 1.32 1.93 -2.33", "O -0.44 -0.21 -3.34", "O 1.90 -0.89 -2.52", "Ga 0.95 -1.17 -4.24", "O 2.79 -3.87 -1.69", "O 4.31 -1.93 -1.03", "Zn 3.17 2.09 -2.09", "Zn -2.30 -0.24 -3.12", "O -3.64 0.00 -1.77", "In 0.57 3.22 -3.81"]}, "run_times": ["the ground state of a slab in VASP, in PBEsol and then r²SCAN and then HSE06, with its answer to a field (99 atoms): 1,438 s on 16 vCPUs (AMD EPYC).", "a core hole of a slab in VASP, in PBEsol and then r²SCAN and then HSE06, 4 runs (99 atoms): 964 to 2,241 s each on 16 vCPUs (AMD EPYC, Intel Xeon)."]}